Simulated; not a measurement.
{"formula": "MgZrRhIr", "space_group": "F-43m", "property": "orbital make-up of the electronic states", "method": {"name": "r²SCAN, with Löwdin's projections of the states", "program": "our DFT code", "known_error": "In our tests on 61 crystals, our DFT code and VASP agreed within 0.05 eV on a centre and 1 point on a share nine times in ten, but another choice of orbitals often changes a share by 10 to 60% of itself, and typically moves a centre by 0.1 eV, or by 0.3 for an early metal's d and 0.7 for a metal's p."}, "notes": ["Our DFT code projects the states on free atoms' orbitals, made orthogonal by Löwdin's method, and our own script averages over energy, so counts and shares are approximate.", "A shell's centre is the mean energy of the middle 80% of its filled states, over all its element's atoms, and its marks are the means around their 10% and 90% points. Its count includes its share of the bonds, so a formally empty shell has one too.", "Energies are from the Fermi level, and states are counted down to −12 eV, or −17 for Zr 4d. A shell may have gaps between its marks, so its centre is a mean and needn't be a level. Weight in a distant band can pull a mark far out, and the centre too.", "Densities of states are of both spins, and are converged to about 5%, except beside narrow peaks and in dips. Those at the Fermi level are averaged over about 0.1 eV, so beside a steep edge they take in its tail.", "The rest of the states lies in shells that aren't named, such as most elements' outer s, or in no orbital, as between the atoms. Most metals' empty p shells aren't projected on, so their neighbours' counts and shares take in part of that weight.", "These states are calculated without spin–orbit coupling, which would split Ir 5d."], "structure": {"cell": {"a": 6.377}, "sites": [["Mg", "4a", 0, 0, 0], ["Zr", "4b", 0.5, 0.5, 0.5], ["Rh", "4c", 0.25, 0.25, 0.25], ["Ir", "4d", 0.75, 0.75, 0.75]], "relaxed_in": "r²SCAN", "starting_structure": "a calculated one from the Open Quantum Materials Database"}, "values": {"filled_shells": {"Zr 4d": {"electrons_per_atom": 3.0, "centre_eV": -3.26, "lower_mark_eV": -5.1, "upper_mark_eV": -0.9}, "Rh 4d": {"electrons_per_atom": 8.5, "centre_eV": -2.93, "lower_mark_eV": -4.5, "upper_mark_eV": -1.6}, "Ir 5d": {"electrons_per_atom": 8.2, "centre_eV": -3.09, "lower_mark_eV": -4.6, "upper_mark_eV": -1.7}}, "states_at_the_fermi_level_per_eV_per_atom": 0.17, "mean_states_per_eV_per_atom_in_ranges_from_the_fermi_level": {"−1.5 to 0 eV": 0.38, "−0.3 to 0 eV": 0.11, "0 to 0.3 eV": 0.37, "0 to 1.5 eV": 0.55}, "shares_at_the_fermi_level_percent": {"Rh 4d": 34, "Zr 4d": 25, "Ir 5d": 16, "the rest": 26}, "states_at_the_fermi_level_per_eV_per_atom_of_its_element": {"Zr 4d": 0.17, "Rh 4d": 0.22, "Ir 5d": 0.1}}, "ground_state": {"method": "r²SCAN", "program": "our DFT code", "energy_above_hull_meV_per_atom": 0, "magnetic_order": "none"}, "notes_on_the_results": {"notes": ["Within 1.5 eV of the Fermi level the density of states, per eV and atom and averaged over about 0.1 eV, is highest (0.79) at the upper end of that range. Within 1.5 eV of the Fermi level it is lowest (0.11) at −0.10 eV."]}, "run_times": {"this_property": ["Our DFT code, r²SCAN single point with density of states (4 atoms, 10×10×10 k-mesh, 18×18×18 k-mesh for the density of states): 22 s on 4 vCPUs (AMD EPYC)."]}}